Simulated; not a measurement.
{"formula": "CaYAuTe2Se", "space_group": "Cmcm", "property": "orbital make-up of the electronic states", "method": {"name": "r²SCAN+rVV10, with Löwdin's projections of the states", "program": "our DFT code", "known_error": "In our tests on 61 crystals, our DFT code and VASP agreed within 0.05 eV on a centre and 1 point on a share nine times in ten, but another choice of orbitals often changes a share by 10 to 60% of itself, and typically moves a centre by 0.1 eV, or by 0.3 for an early metal's d and 0.7 for a metal's p."}, "notes": ["Our DFT code projects the states on free atoms' orbitals, made orthogonal by Löwdin's method, and our own script averages over energy, so counts and shares are approximate.", "A shell's centre is the mean energy of the middle 80% of its filled states, over all its element's atoms, and its marks are the means around their 10% and 90% points. Its count includes its share of the bonds, so a formally empty shell has one too.", "Energies are from the valence-band top, and states are counted down to −12 eV, or −17 for Y 4d, Te 5s, Te 5p and Se 4p. A shell may have gaps between its marks, so its centre is a mean and needn't be a level. Weight in a distant band can pull a mark far out, and the centre too.", "The shares of the highest filled and the lowest empty state are means over any states that are degenerate with them. Those within 0.3 eV can differ, since a flatter band nearby can outweigh that state.", "The rest of the states lies in shells that aren't named, such as most elements' outer s, or in no orbital, as between the atoms. Most metals' empty p shells aren't projected on, so their neighbours' counts and shares take in part of that weight.", "The empty d shell of Ca is projected on for the shares, and not for the counts.", "The d shells of Ca and Y are wide enough to take in part of the neighbours' states, so their weight in the filled states can be too high.", "These states are calculated without spin–orbit coupling, which would split Au 5d, Se 4p and Te 5p.", "The remaining notes are on the crystal's structure and ground state.", "Without spin–orbit coupling, a narrow gap in r²SCAN+rVV10 of a compound of Sb, Te, Hg or Tl can be too wide as well as too narrow.", "With spin–orbit coupling a gap in r²SCAN+rVV10 is usually too narrow, so it needn't be nearer the real one than the gap without."], "values": {"filled_shells": {"Y 4d": {"electrons_per_atom": 1.9, "centre_eV": null, "lower_mark_eV": null, "upper_mark_eV": -1.1}, "Au 5d": {"electrons_per_atom": 9.7, "centre_eV": -4.36, "lower_mark_eV": -5.4, "upper_mark_eV": -1.9}, "Te 5s": {"electrons_per_atom": 1.8, "centre_eV": -11.24, "lower_mark_eV": -11.7, "upper_mark_eV": -8.3}, "Te 5p": {"electrons_per_atom": 4.8, "centre_eV": -2.64, "lower_mark_eV": -5.0, "upper_mark_eV": -0.9}, "Se 4p": {"electrons_per_atom": 4.9, "centre_eV": -3.4, "lower_mark_eV": -5.5, "upper_mark_eV": -1.2}}, "shares_within_0.3_eV_of_the_valence_band_top_percent": {"Te 5p": 55, "Se 4p": 22, "Au 5d": 14, "Y 4d": 4, "Ca 3d": 1, "the rest": 3}, "shares_within_0.3_eV_of_the_conduction_band_bottom_percent": {"Y 4d": 60, "Ca 3d": 11, "Te 5p": 8, "Se 4p": 3, "Au 5d": 3, "Te 5s": 1, "the rest": 15}, "shares_of_the_highest_filled_state_percent": {"Te 5p": 57, "Se 4p": 27, "Au 5d": 14, "the rest": 2}, "shares_of_the_lowest_empty_state_percent": {"Y 4d": 48, "Te 5p": 9, "Te 5s": 4, "Se 4p": 3, "Ca 3d": 2, "Au 5d": 1, "the rest": 34}}, "structure": {"cell": {"a": 4.235, "b": 14.284, "c": 10.658}, "sites": [["Ca", "4c", 0, 0.2595, 0.25], ["Y", "4a", 0, 0, 0], ["Au", "4c", 0, 0.5234, 0.25], ["Te", "8f", 0, 0.3486, 0.5598], ["Se", "4c", 0, 0.9098, 0.25]], "relaxed_in": "r²SCAN+rVV10", "starting_structure": "a calculated one from the Open Quantum Materials Database"}, "ground_state": {"method": "r²SCAN+rVV10", "program": "our DFT code", "energy_above_hull_meV_per_atom": 104, "magnetic_order": "none"}, "notes_on_the_results": {"notes": ["Part of Y 4d lies far down, among the s bands, which pull its lower mark down to −9.6 eV, and can pull its centre too, which comes out at −3.31 eV, so neither is given as a value."]}, "run_times": {"this_property": ["Our DFT code, r²SCAN+rVV10 single point with density of states, 2 runs (12 atoms, 147 k-points, 1,176-point k-mesh for the density of states): 45 to 59 s each on 16 vCPUs (AMD EPYC).", "Of these, the runs added for the analysis of the shells (methods run: r²SCAN+rVV10) used 16 vCPU-minutes.", "Of these, the runs added for the analysis of the band edges (methods run: r²SCAN+rVV10) used 12 vCPU-minutes.", "A calculation may also rest on runs that weren't added for it."]}}